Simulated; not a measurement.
{"series": "Fluorite oxides with 4 Dy on cation sites and 2 anion vacancies, in a cell of 32 formula units, stress-free", "what_changes": "the host", "about": "These values are gathered from the members' own records, and the series may have further members that aren't given here. A pair of members is compared in the methods that have both. The methods disagree on it if two put it in opposite orders, each by more than any stated margin, and it's otherwise too close to tell if one is within that margin. Signs are counted likewise. A percentage is null where the mean size is within the margin. Agreement between methods doesn't show that they're right.", "quantities": [{"quantity": "the monoclinic (P2₁/c) phase's energy over the polar phase's, in meV per formula unit", "methods_and_checks": ["DFT, from structures that the learned potential PET-MAD proposed. Each semilocal functional has its own relaxations, and any other method is a single point on those of r²SCAN+rVV10. The nearest checks against measurements follow, for r²SCAN+rVV10. The tetragonal phase's energy over the monoclinic's at 0 K, against the heats of that change in hot HfO2 and ZrO2: 28% too high on 2 values (mark 30%); the change is 98% off. This missed our marks. Whether the dopants with which one lab found a high remanent polarisation (Y, La, Sr, Ba, Nd, Sm and Er) favour polar over monoclinic HfO2, at 6.25%, more than those with a low one (Al, Ga, In, Mg, Co and Ni): 42 of 42 pairs go the right way. This met our marks. The order within either group wasn't tested. Which way HfO2's phases move with more Y, Sr, Ba, Mg or Ce, against experiment: 5 of 6 go the right way. This met our marks. The wrong one is Mg's."], "members": [{"member": "Hf0.5Zr0.5O2", "r²SCAN": -28.4, "PBEsol": -28.2, "LDA": -14.4, "HSE06": -38.4}, {"member": "HfO2", "r²SCAN": -34.1, "PBEsol": -32.6, "LDA": -20.4, "HSE06": -42.0}, {"member": "ZrO2", "note": "Its own record lists a doubt. Of two searches for the stress-free polar phase, before any neutral vacancy was added, the less distorted cell was kept, which lay 15% of the way to another phase or variant. The other, at 28%, was 19 meV per formula unit lower in r²SCAN+rVV10.", "r²SCAN": -40.8, "PBEsol": -41.5, "LDA": -30.1, "HSE06": -51.9}]}, {"quantity": "the tetragonal (P4₂/nmc) phase's energy over the polar phase's, in meV per formula unit", "methods_and_checks": ["DFT, from structures that the learned potential PET-MAD proposed. Each semilocal functional has its own relaxations, and any other method is a single point on those of r²SCAN+rVV10. The nearest checks against measurements follow, for r²SCAN+rVV10. The tetragonal phase's energy over the monoclinic's at 0 K, against the heats of that change in hot HfO2 and ZrO2: 28% too high on 2 values (mark 30%); the change is 98% off. This missed our marks. Whether the dopants with which one lab found a high remanent polarisation (Y, La, Sr, Ba, Nd, Sm and Er) favour polar over monoclinic HfO2, at 6.25%, more than those with a low one (Al, Ga, In, Mg, Co and Ni): 42 of 42 pairs go the right way. This met our marks. The order within either group wasn't tested. Which way HfO2's phases move with more Y, Sr, Ba, Mg or Ce, against experiment: 5 of 6 go the right way. This met our marks. The wrong one is Mg's."], "members": [{"member": "Hf0.5Zr0.5O2", "note": "In r²SCAN+rVV10 the tetragonal cell is nearer to the cubic phase than to the tetragonal one. Its own record lists a doubt. The cell that is listed as tetragonal is so only on average. It has distorted with the cell's own period, and only 62% of the Hf and Zr that could have eight bonds keep them. An undistorted tetragonal phase would lie higher.", "r²SCAN": -17.0, "PBEsol": -23.0, "LDA": -38.9, "HSE06": -17.9}, {"member": "HfO2", "note": "Its own record lists a doubt. The cell that is listed as tetragonal is so only on average. It has distorted with the cell's own period, and only 67% of the Hf and Zr that could have eight bonds keep them. An undistorted tetragonal phase would lie higher.", "r²SCAN": -5.1, "PBEsol": -9.9, "LDA": -22.0, "HSE06": -9.3}, {"member": "ZrO2", "note": "Its own record lists a doubt. Of two searches for the stress-free polar phase, before any neutral vacancy was added, the less distorted cell was kept, which lay 15% of the way to another phase or variant. The other, at 28%, was 19 meV per formula unit lower in r²SCAN+rVV10.", "r²SCAN": -43.6, "PBEsol": -48.8, "LDA": -72.6, "HSE06": -42.6}]}, {"quantity": "the polar phase's gap, in eV", "methods_and_checks": ["DFT, from structures that the learned potential PET-MAD proposed. Each semilocal functional has its own relaxations, and any other method is a single point on those of r²SCAN+rVV10. The gap counts a defect's level. The nearest checks against measurements follow. The HSE06 gap, against a film of Hf0.5Zr0.5O2: 6% too high on 1 value (mark 10%). This met our marks."], "members": [{"member": "Hf0.5Zr0.5O2", "r²SCAN+rVV10": 4.16, "r²SCAN": 4.21, "PBEsol": 3.74, "LDA": 3.73, "HSE06": 5.3}, {"member": "HfO2", "r²SCAN+rVV10": 4.26, "r²SCAN": 4.31, "PBEsol": 3.82, "LDA": 3.81, "HSE06": 5.4}, {"member": "ZrO2", "note": "Its own record lists a doubt. Of two searches for the stress-free polar phase, before any neutral vacancy was added, the less distorted cell was kept, which lay 15% of the way to another phase or variant. The other, at 28%, was 19 meV per formula unit lower in r²SCAN+rVV10.", "r²SCAN+rVV10": 3.88, "r²SCAN": 3.94, "PBEsol": 3.46, "LDA": 3.45, "HSE06": 4.97}], "agreement": {"margin": 0.03, "all methods": {"on_each_member's_sign": {"agree": 3, "disagree": 0}, "on_each_pair's_order": {"agree": 3, "disagree": 0}}, "r²SCAN against r²SCAN+rVV10": {"on_each_member's_sign": {"agree": 3, "disagree": 0}, "on_each_pair's_order": {"agree": 3, "disagree": 0}, "mean_difference": 0.0533, "mean_absolute_difference_as_percent_of_the_mean_size": 1.3, "mean_absolute_difference_in_changes_between_members_as_percent_of_their_mean_size": 2.6}, "PBEsol against r²SCAN+rVV10": {"on_each_member's_sign": {"agree": 3, "disagree": 0}, "on_each_pair's_order": {"agree": 3, "disagree": 0}, "mean_difference": -0.427, "mean_absolute_difference_as_percent_of_the_mean_size": 10.4, "mean_absolute_difference_in_changes_between_members_as_percent_of_their_mean_size": 5.3}, "LDA against r²SCAN+rVV10": {"on_each_member's_sign": {"agree": 3, "disagree": 0}, "on_each_pair's_order": {"agree": 3, "disagree": 0}, "mean_difference": -0.437, "mean_absolute_difference_as_percent_of_the_mean_size": 10.7, "mean_absolute_difference_in_changes_between_members_as_percent_of_their_mean_size": 5.3}, "HSE06 against r²SCAN+rVV10": {"on_each_member's_sign": {"agree": 3, "disagree": 0}, "on_each_pair's_order": {"agree": 3, "disagree": 0}, "mean_difference": 1.12, "mean_absolute_difference_as_percent_of_the_mean_size": 27.4}}}, {"quantity": "the barrier to uniform reversal across the cation planes, in meV per formula unit", "methods_and_checks": ["DFT, from structures that the learned potential PET-MAD proposed. Each semilocal functional has its own relaxations, and any other method is a single point on those of r²SCAN+rVV10. A barrier is its top over the starting state, so it leaves out the larger climb from any lower structure on the way. Barriers have no measured values. The nearest checks against measurements follow, for r²SCAN+rVV10. The steepest slope of a uniform reversal's energy against its polarisation, on the route where it's least, against the coercive fields along c of (111) HfO2 films with Ce, Y or Zr: 7.7 times as large on 5 values (mark 50%). This missed our marks. Films switch by nuclei and moving walls."], "members": [{"member": "Hf0.5Zr0.5O2", "note": "Its own record lists a doubt. In LDA, the reversed state of the route across the cation planes relaxed to a structure nearer to the cubic phase.", "r²SCAN+rVV10": 166.2, "r²SCAN": 174.3, "PBEsol": 163.2, "HSE06": 190.6}, {"member": "HfO2", "r²SCAN+rVV10": 180.6, "r²SCAN": 189.2, "PBEsol": 175.9, "LDA": 176.4, "HSE06": 203.4}, {"member": "ZrO2", "note": "No value, as the reversed state relaxed to a structure nearer to the tetragonal phase."}], "agreement": {"margin": 2.0, "all methods": {"on_each_member's_sign": {"agree": 2, "disagree": 0}, "on_each_pair's_order": {"agree": 1, "disagree": 0}}, "r²SCAN against r²SCAN+rVV10": {"on_each_member's_sign": {"agree": 2, "disagree": 0}, "on_each_pair's_order": {"agree": 1, "disagree": 0}, "mean_difference": 8.35, "mean_absolute_difference_as_percent_of_the_mean_size": 4.8, "mean_absolute_difference_in_changes_between_members_as_percent_of_their_mean_size": 3.5}, "PBEsol against r²SCAN+rVV10": {"on_each_member's_sign": {"agree": 2, "disagree": 0}, "on_each_pair's_order": {"agree": 1, "disagree": 0}, "mean_difference": -3.85, "mean_absolute_difference_as_percent_of_the_mean_size": 2.2, "mean_absolute_difference_in_changes_between_members_as_percent_of_their_mean_size": 11.8}, "HSE06 against r²SCAN+rVV10": {"on_each_member's_sign": {"agree": 2, "disagree": 0}, "on_each_pair's_order": {"agree": 1, "disagree": 0}, "mean_difference": 23.6, "mean_absolute_difference_as_percent_of_the_mean_size": 13.6, "mean_absolute_difference_in_changes_between_members_as_percent_of_their_mean_size": 11.1}}}, {"quantity": "the barrier on the lowest free path found, in meV per formula unit", "methods_and_checks": ["DFT, from structures that the learned potential PET-MAD proposed. Each semilocal functional has its own relaxations, and any other method is a single point on those of r²SCAN+rVV10. A barrier is its top over the starting state, so it leaves out the larger climb from any lower structure on the way. On a free path the rows of atoms needn't reverse in step, so its barrier depends on the cell's size. The main method is r²SCAN+rVV10. The other methods have only the saddle that is highest in the main one. Barriers have no measured values. The nearest checks against measurements follow, for r²SCAN+rVV10. The steepest slope of a uniform reversal's energy against its polarisation, on the route where it's least, against the coercive fields along c of (111) HfO2 films with Ce, Y or Zr: 7.7 times as large on 5 values (mark 50%). This missed our marks. Films switch by nuclei and moving walls."], "members": [{"member": "Hf0.5Zr0.5O2", "note": "Not every route had a reversed state to search towards. Its own record lists a doubt. In LDA no saddle was found near the free path's top, so it has no value there.", "r²SCAN+rVV10": 65.6, "r²SCAN": 67.6, "PBEsol": 64.3, "HSE06": 72.6}, {"member": "HfO2", "note": "Its own record lists a doubt. In LDA no saddle was found near the free path's top, so it has no value there.", "r²SCAN+rVV10": 37.7, "r²SCAN": 38.0, "PBEsol": 34.7, "HSE06": 35.1}, {"member": "ZrO2", "note": "No value, for a reason that its own record gives."}], "agreement": {"margin": 2.0, "all methods": {"on_each_member's_sign": {"agree": 2, "disagree": 0}, "on_each_pair's_order": {"agree": 1, "disagree": 0}}, "r²SCAN against r²SCAN+rVV10": {"on_each_member's_sign": {"agree": 2, "disagree": 0}, "on_each_pair's_order": {"agree": 1, "disagree": 0}, "mean_difference": 1.15, "mean_absolute_difference_as_percent_of_the_mean_size": 2.2, "mean_absolute_difference_in_changes_between_members_as_percent_of_their_mean_size": 6.1}, "PBEsol against r²SCAN+rVV10": {"on_each_member's_sign": {"agree": 2, "disagree": 0}, "on_each_pair's_order": {"agree": 1, "disagree": 0}, "mean_difference": -2.15, "mean_absolute_difference_as_percent_of_the_mean_size": 4.2, "mean_absolute_difference_in_changes_between_members_as_percent_of_their_mean_size": 6.1}, "HSE06 against r²SCAN+rVV10": {"on_each_member's_sign": {"agree": 2, "disagree": 0}, "on_each_pair's_order": {"agree": 1, "disagree": 0}, "mean_difference": 2.2, "mean_absolute_difference_as_percent_of_the_mean_size": 9.3, "mean_absolute_difference_in_changes_between_members_as_percent_of_their_mean_size": 34.4}}}, {"quantity": "the polarisation that reverses across the cation planes, in μC/cm²", "methods_and_checks": ["DFT, from structures that the learned potential PET-MAD proposed. Each semilocal functional has its own relaxations, and any other method is a single point on those of r²SCAN+rVV10. The nearest checks against measurements follow, for r²SCAN+rVV10. The polarisation by the tetragonal route, against spontaneous ones inferred from Y-doped HfO2 films: 12% off on 3 values (mark 20%). This met our marks. That polarisation, against √3 times the remanent one of (111) HfO2 films with Ce, Y or Zr: 2.1 times as large on 5 values (mark 20%); the changes are 46% off; 2 of 2 go the right way. This missed our marks. A remanent value counts only the part of a film that is polar and switches."], "members": [{"member": "Hf0.5Zr0.5O2", "note": "Its own record lists a doubt. In LDA, the reversed state of the route across the cation planes relaxed to a structure nearer to the cubic phase.", "r²SCAN+rVV10": 70.1, "r²SCAN": 70.5, "PBEsol": 70.1}, {"member": "HfO2", "r²SCAN+rVV10": 69.7, "r²SCAN": 70.1, "PBEsol": 69.5, "LDA": 70.5}, {"member": "ZrO2", "note": "No value, as the reversed state relaxed to a structure nearer to the tetragonal phase."}], "agreement": {"margin": 0.3, "all methods": {"on_each_member's_sign": {"agree": 2, "disagree": 0}, "on_each_pair's_order": {"agree": 1, "disagree": 0}}, "r²SCAN against r²SCAN+rVV10": {"on_each_member's_sign": {"agree": 2, "disagree": 0}, "on_each_pair's_order": {"agree": 1, "disagree": 0}, "mean_difference": 0.4, "mean_absolute_difference_as_percent_of_the_mean_size": 0.6, "mean_absolute_difference_in_changes_between_members_as_percent_of_their_mean_size": 0.0}, "PBEsol against r²SCAN+rVV10": {"on_each_member's_sign": {"agree": 2, "disagree": 0}, "on_each_pair's_order": {"agree": 1, "disagree": 0}, "mean_difference": -0.1, "mean_absolute_difference_as_percent_of_the_mean_size": 0.1, "mean_absolute_difference_in_changes_between_members_as_percent_of_their_mean_size": 50.0}}}]}